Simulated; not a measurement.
{"formula": "Rb4HgBr7", "space_group": "C2/m", "property": "electric field gradients and quadrupole couplings", "method": {"name": "r²SCAN+rVV10", "program": "dft", "known_error": "These runs use's own PAW data, which differ from the ground state's."}, "notes": ["The gradients are for atoms at rest. Vzz is the tensor's principal value of largest size. A coupling is the size of eQVzz/h, for the isotope's tabulated quadrupole moment Q (Stone, IAEA, INDC(NDS)-0833, 2021). A site's number counts its element's sites in the structure's order.", "Spin–orbit coupling is left out, which can move the gradients at and beside Hg. In our tests it moved some heavy elements' by next to nothing, and Bi's in Bi₂Se₃ by over half.", "We haven't compared a gradient at Hg with measurement, so the known error doesn't cover it."], "caution": "Some of these results are doubtful; see the notes after them.", "structure": {"cell": {"a": 16.36, "b": 5.797, "c": 11.016, "beta": 118.64}, "sites": [["Rb", "4i", 0.2751, 0, 0.6985], ["Rb", "4i", 0.448, 0, 0.2612], ["Hg", "2a", 0, 0, 0], ["Br", "2b", 0, 0.5, 0], ["Br", "4i", 0.0701, 0, 0.2587], ["Br", "4i", 0.2347, 0, 0.9888], ["Br", "4i", 0.3437, 0, 0.4509]], "relaxed_in": "r²SCAN+rVV10", "starting_structure": "a calculated one from the Alexandria database"}, "values": {"sites": {"Rb1": {"Vzz_1e21_V_per_m2": 2.21, "asymmetry": 0.08, "isotope": "87Rb", "quadrupole_coupling_size_MHz": 7.12, "highest_NQR_line_MHz": 3.57}, "Rb2": {"Vzz_1e21_V_per_m2": 4.89, "asymmetry": 0.14, "isotope": "87Rb", "quadrupole_coupling_size_MHz": 15.8, "highest_NQR_line_MHz": 7.92}, "Hg": {"Vzz_1e21_V_per_m2": 44.6, "asymmetry": 0.96, "Vzz_axis": "at 90° to its shortest bond (to Br)", "isotope": "201Hg", "quadrupole_coupling_size_MHz": 418, "highest_NQR_line_MHz": 239}, "Br1": {"Vzz_1e21_V_per_m2": 20.2, "asymmetry": 0.18, "isotope": "79Br", "quadrupole_coupling_size_MHz": 151, "highest_NQR_line_MHz": 75.7}, "Br2": {"Vzz_1e21_V_per_m2": 43.0, "asymmetry": 0.05, "isotope": "79Br", "quadrupole_coupling_size_MHz": 321, "highest_NQR_line_MHz": 161}, "Br3": {"Vzz_1e21_V_per_m2": 47.8, "asymmetry": 0.03, "isotope": "79Br", "quadrupole_coupling_size_MHz": 357, "highest_NQR_line_MHz": 178}, "Br4": {"Vzz_1e21_V_per_m2": -1.93, "asymmetry": 0.71, "isotope": "79Br", "quadrupole_coupling_size_MHz": 14.4, "highest_NQR_line_MHz": 7.79}}}, "ground_state": {"method": "r²SCAN+rVV10", "program": "dft", "energy_above_hull_meV_per_atom": 78, "magnetic_order": "none"}, "notes_on_the_results": {"notes": ["At Rb1, Rb2, Br1, Br2, Br3 and Br4, a coarser mesh of k-points may change the gradient by up to a quarter, or by 0.04 × 10²¹ V/m² where it is small.", "Where the asymmetry is near 1, Vzz's sign and axis say little.", "The remaining notes are on the crystal's structure and ground state.", "By the formula's charges, there are holes on its Hg or its anions, which r²SCAN+rVV10 may spread too far. So the real crystal may have moments or a gap, as most other salts with such holes do in our calculations."]}, "run_times": {"this_property": ["r²SCAN+rVV10 single point with electric field gradients (12 atoms, 450 k-points): 2.4 min on 4 vCPUs (Intel Xeon).", "r²SCAN+rVV10 single point with electric field gradients on a coarser k-mesh as a check (12 atoms, 200 k-points): 40 s on 4 vCPUs (Intel Xeon).", "Together these used 12 vCPU-minutes."]}}